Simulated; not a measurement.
{"formula": "CsScGe2Br8", "space_group": "P-3", "property": "relaxed structure and formation energy", "method": {"name": "r²SCAN+rVV10", "program": "dft"}, "notes": ["A learned potential took the relaxation's first steps, and DFT finished it. No distortion of lower symmetry was looked for, except any that an order of spins or orbitals brings, so the crystal may be unstable against one.", "The hull is built from a list of measured and predicted phases of these elements, in the same method. Most of those were relaxed by a learned potential and then loosely by DFT, which in a few left the potential's cell as it was.", "In our tests the cohesive energies of 22 transition metals missed by 0.4 eV per atom on average, and a compound carries its elements' errors in proportion.", "A label such as Br1 counts that element's sites, in the structure's order.", "Our list of phases has no other structure of this formula, so none was compared.", "The gap of a halide in r²SCAN+rVV10 is typically 25 to 35% too narrow, by our tests."], "values": {"formation_energy_eV_per_atom": -1.274, "energy_above_hull_meV_per_atom": 34, "cohesive_energy_eV_per_atom": 3.35, "band_gap_eV": 2.75, "gap_is_direct": false, "least_direct_gap_eV": 2.83, "density_g_per_cm3": 4.14, "volume_Å3_per_atom": 32.16, "magnetic_order": "none", "dimensions_of_bonding": 3, "is_polar": false, "nearest_neighbours_Å": {"Ge–Br": 2.42, "Sc–Br": 2.64, "Cs–Br": 3.68}, "neighbours": {"Cs": "12 Br (6 at 3.68 and 6 at 4.10 Å)", "Sc": "6 Br at 2.64 Å [ScBr₆ octahedron]", "Ge": "4 Br (1 at 2.42 and 3 at 2.80 Å) [GeBr₄, with angles of 90 and 120°]", "Br1": "1 Ge at 2.42 Å and 3 Cs at 4.10 Å", "Br2": "1 Sc at 2.64 Å, 1 Ge at 2.80 Å (Sc–Br–Ge 106°) and 1 Cs at 3.68 Å"}, "lowest_mixture_of_other_formulas": [{"formula": "CsGeBr3", "space_group": "R3m", "share_of_atoms": 0.417, "formation_energy_eV_per_atom": -1.239, "structure_is_from": "the Materials Project"}, {"formula": "ScBr3", "space_group": "R-3", "share_of_atoms": 0.333, "formation_energy_eV_per_atom": -1.954, "structure_is_by_analogy": true}, {"formula": "GeBr2", "space_group": "P2_1/c", "share_of_atoms": 0.25, "formation_energy_eV_per_atom": -0.563, "structure_is_from": "the Materials Project"}], "energy_above_that_mixture_meV_per_atom": 34}, "structure": {"cell": {"a": 7.034, "c": 9.008}, "sites": [["Cs", "1a", 0, 0, 0], ["Sc", "1b", 0, 0, 0.5], ["Ge", "2d", "1/3", "2/3", 0.3317], ["Br", "2d", "1/3", "2/3", 0.0628], ["Br", "6g", 0.0648, 0.3343, 0.669]], "relaxed_in": "r²SCAN+rVV10", "before_relaxation": {"source": "a calculated one from the Alexandria database", "space_group": "P-3", "cell": {"a": 7.285, "c": 9.497}, "sites": [["Cs", "1a", 0, 0, 0], ["Sc", "1b", 0, 0, 0.5], ["Ge", "2d", "1/3", "2/3", 0.3349], ["Br", "2d", "1/3", "2/3", 0.0773], ["Br", "6g", 0.0467, 0.3193, 0.663]]}}, "notes_on_the_results": {"notes": ["Through its 6 Br, Sc shares corners with 6 Ge. Through its 4 Br, Ge shares corners with 3 Sc. That count leaves out Cs.", "The formation energy is relative to bcc Cs, hcp Sc (ferromagnetic in r²SCAN+rVV10, unlike the real metal; the moments lower that metal by about 40 meV per Sc atom), diamond Ge and solid Br₂.", "No moments survive from a start with parallel spins.", "The band gap is indirect, from a point near k = (0.24, −0.06, 0.45) to L. The least direct gap lies at a point near k = (0.3, −0.06, 0.4). Here k is in the reciprocal axes of the conventional cell."], "on_the_method": {"known_error": "On compounds with a large volume per atom in our tests, it missed measured formation enthalpies by 0.06 eV per atom and volumes by 1.7% on average. Its competing phases and elements may have used any of our builds. Put on one zero, their energies agreed within 0.13 meV per atom in nine of ten, but about one magnetic run in fifty ended in another state."}}, "run_times": {"relaxation_and_ground_state": ["The learned potential PET-MAD, first guess at the structure, which DFT may not use (12 atoms): 14 s on 4 vCPUs (AMD EPYC).", "r²SCAN+rVV10 single point, 2 runs (12 atoms): 23 s (24 k-points, spin-polarised) and 24 s (108 k-points) on 4 vCPUs (Intel Xeon).", "r²SCAN+rVV10 relaxation (12 atoms, 24 k-points, 7 steps): 18 s on 16 vCPUs (Intel Xeon).", "r²SCAN+rVV10 single point with band energies, 3 runs (12 atoms, 24 k-points): from 4 s (bands at 32 k-points) to 14 s (bands at 51 k-points) on 16 vCPUs, summing to 29 s.", "Together these used 17 vCPU-minutes."]}}